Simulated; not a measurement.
{"formula": "Cu2ZnSiTe2S2", "space_group": "C2", "property": "point defect", "of": {"defect": "Zn vacancy"}, "method": {"name": "DD-RSH-CAM supercell at one k-point, with the atoms held where r²SCAN left them after a search in PBEsol, and corrected for its size", "program": "VASP 6.6.1, with our DFT code for the band gap and the permittivities, and pydefect 0.10.1 for the correction"}, "notes": ["Charges from +2 to −2 were calculated, in a supercell of 48 atoms whose images lie 10.5 Å apart. There, at one mean-value k-point, away from Γ, VASP relaxed 19 defect structures with PBEsol, and then, with r²SCAN, the best at each charge that the defect held. A relaxation stops, often at its first step in the second functional, once it is predicted to gain under 4 meV more in the first or 8 meV in the second, and that gain is counted. One that runs out of steps may have up to 50 meV left. The size correction (after Kumagai and Oba) uses a static permittivity of 10.8 to 11.4 by axis.", "The remaining notes are on the crystal's structure and ground state.", "r²SCAN puts Cu's and Ag's filled d levels too high, so such a compound's gap is typically 0.6 to 1.1 eV too narrow, and can close."], "caution": "Some of these results are doubtful; see the notes after them.", "values": {"stable_charges": null, "transition_levels": null}, "structure": {"cell": {"a": 12.405, "b": 5.602, "c": 5.575, "beta": 115.35}, "sites": [["Cu", "4c", 0.2496, 0, 0.3062], ["Zn", "2a", 0, 0.4745, 0], ["Si", "2b", 0, 0.0402, 0.5], ["Te", "4c", 0.1335, 0.7689, 0.871], ["S", "4c", 0.1192, 0.245, 0.383]], "relaxed_in": "r²SCAN", "starting_structure": "a calculated one from the Open Quantum Materials Database"}, "ground_state": {"method": "r²SCAN", "program": "our DFT code", "energy_above_hull_meV_per_atom": 54, "magnetic_order": "none"}, "notes_on_the_results": {"notes": ["VASP then ran DD-RSH-CAM on three of the defect's structures and on the perfect cell, with the atoms held. Those are the states that were stable in r²SCAN or might become so, and the hybrid hasn't tested any other charge. The valence-band top is the perfect cell's highest level, moved by r²SCAN's step from its k-point to the true top, and the gap of 2.1 eV is DD-RSH-CAM's by our DFT code. These values leave out spin–orbit coupling, which narrows the ground state's gap by 0.07 eV. DD-RSH-CAM's share of exact exchange falls from 100% at short range to 11% at long range, which is the inverse of the crystal's electronic permittivity, and is half way between at 0.4 Å. In our tests DD-RSH-CAM gives Cu₂O its measured gap, but makes those of CuCl, CuBr and CuI 0.5 to 0.8 eV too wide.", "Its levels in DD-RSH-CAM aren't settled, since at a charge of 0 and −1 a carrier has a wide orbital, which in so small a cell gains up to 0.2 eV too much by exchange with itself.", "Counting from the valence-band top, the study from r²SCAN's energies, in HSE06's gap of 1.8 eV, has (0/−1) at 0.06 eV; (−1/−2) at 0.37 eV. That puts (0/−1) 1.72 eV and (−1/−2) 1.41 eV below HSE06's conduction-band bottom.", "These further numbers aren't settled. By DD-RSH-CAM's own states, at 0, −1 and −2, (0/−1) lies 0.29 eV above the valence-band top, and (−1/−2) lies 0.74 eV above the valence-band top. The energy of so spread a hole depends on the cell. At its one k-point, the perfect crystal's highest filled level lies 0.14 eV below the valence-band top, and the hole gains up to 0.21 eV by exchange with itself."], "on_the_method": {"known_error": "This sort of defect wasn't checked systematically, but donors' levels deeper than 0.1 eV were 0.4 eV from measured ones on average, and anion vacancies' 0.2 eV."}}, "run_times": {"this_property": ["Our DFT code, r²SCAN DFPT permittivity and Born charges with their ground state (8 atoms, 128 k-points, further k-points of its own for the field's response): 73 s on 16 vCPUs (AMD EPYC).", "Our DFT code, RPA@r²SCAN dielectric matrix at one q-point with its ground state (8 atoms, 4 k-points, 730 empty bands, 150 eV screening cutoff): 12 s on 16 vCPUs (AMD EPYC).", "Our DFT code, DD-RSH-CAM single point (8 atoms, 100 k-points): 1.9 min on 16 vCPUs (AMD EPYC).", "Our DFT code, DD-RSH-CAM's screened stand-in single point with band energies (8 atoms, 100 k-points, bands at 3 k-points): 2.5 min on 16 vCPUs (AMD EPYC).", "Our DFT code, r²SCAN single point (8 atoms, 48 k-points): 9 s on 4 vCPUs (Intel Xeon 6975P-C).", "Our DFT code, HSE06 single point with band energies (8 atoms, 100 k-points, bands at 3 k-points): 2.0 min on 16 vCPUs (AMD EPYC).", "Our DFT code, r²SCAN single point with band energies (8 atoms, 135 k-points, bands at 4 k-points): 13 s on 4 vCPUs (AMD EPYC).", "Our DFT code, r²SCAN DFPT Γ-point phonons, permittivity and Born charges with their ground state (8 atoms, 128 k-points, further k-points of its own for the field's response): 2.9 min on 4 vCPUs (AMD EPYC 9R45).", "pydefect, finite-size charge corrections, 15 runs: 2 to 4 s each on 4 vCPUs, summing to 35 s.", "Its runs, timed or not, include those on the perfect crystal, and the semilocal search for the defect's structures."]}}